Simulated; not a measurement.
{"formula": "V2RuPt", "space_group": "C2/m", "property": "orbital make-up of the electronic states", "method": {"name": "r²SCAN, with Löwdin's projections of the states", "program": "our DFT code", "known_error": "In our tests on 61 crystals, our DFT code and VASP agreed within 0.05 eV on a centre and 1 point on a share nine times in ten, but another choice of orbitals often changes a share by 10 to 60% of itself, and typically moves a centre by 0.1 eV, or by 0.3 for an early metal's d and 0.7 for a metal's p."}, "notes": ["Our DFT code projects the states on free atoms' orbitals, made orthogonal by Löwdin's method, and our own script averages over energy, so counts and shares are approximate.", "A shell's centre is the mean energy of the middle 80% of its filled states, over all its element's atoms, and its marks are the means around their 10% and 90% points. Its count includes its share of the bonds, so a formally empty shell has one too.", "Energies are from the Fermi level, and states are counted down to −12 eV, or −17 for V 3d. A shell may have gaps between its marks, so its centre is a mean and needn't be a level. Weight in a distant band can pull a mark far out, and the centre too.", "Densities of states are of both spins, and are converged to about 5%, except beside narrow peaks and in dips. Those at the Fermi level are averaged over about 0.1 eV, so beside a steep edge they take in its tail.", "The rest of the states lies in shells that aren't named, such as most elements' outer s, or in no orbital, as between the atoms. Most metals' empty p shells aren't projected on, so their neighbours' counts and shares take in part of that weight.", "These states are calculated without spin–orbit coupling, which would split Pt 5d."], "caution": "The crystal's structure or ground state is in some doubt; see the notes after the results.", "structure": {"cell": {"a": 8.889, "b": 5.648, "c": 4.416, "beta": 98.21}, "sites": [["V", "8j", 0.1001, 0.2412, 0.2045], ["Ru", "4i", 0.1417, 0, 0.7222], ["Pt", "4i", 0.3572, 0, 0.289]], "relaxed_in": "r²SCAN", "starting_structure": "a calculated one from the Alexandria database"}, "values": {"filled_shells": {"V 3d": {"electrons_per_atom": 3.9, "centre_eV": -2.04, "lower_mark_eV": -5.1, "upper_mark_eV": -0.3}, "Ru 4d": {"electrons_per_atom": 7.3, "centre_eV": -2.84, "lower_mark_eV": -5.2, "upper_mark_eV": -1.1}, "Pt 5d": {"electrons_per_atom": 8.8, "centre_eV": -4.47, "lower_mark_eV": -5.7, "upper_mark_eV": -2.0}}, "states_at_the_fermi_level_per_eV_per_atom": 0.39, "mean_states_per_eV_per_atom_in_ranges_from_the_fermi_level": {"−1.5 to 0 eV": 0.97, "−0.3 to 0 eV": 0.67, "0 to 0.3 eV": 0.43, "0 to 1.5 eV": 1.09}, "shares_at_the_fermi_level_percent": {"V 3d": 68, "Ru 4d": 11, "Pt 5d": 7, "the rest": 14}, "states_at_the_fermi_level_per_eV_per_atom_of_its_element": {"V 3d": 0.53, "Ru 4d": 0.16, "Pt 5d": 0.11}}, "ground_state": {"method": "r²SCAN", "program": "our DFT code", "energy_above_hull_meV_per_atom": 39, "magnetic_order": "antiferromagnetic", "kind_of_order_is_decided_in_this_method": false}, "notes_on_the_results": {"notes": ["Within 1.5 eV of the Fermi level the density of states, per eV and atom and averaged over about 0.1 eV, is highest (1.70) at +1.40 eV. Within 1.5 eV of the Fermi level it is lowest (0.36) at +0.05 eV.", "The remaining notes are on the crystal's structure and ground state.", "The magnetic order is undecided, since the lowest states are too close to rank with confidence. DFT often gives a metal weak moments that the real one lacks, so this one's may not be real."]}, "run_times": {"this_property": ["Our DFT code, r²SCAN single point with density of states (16 atoms, 224 k-points, 1,440-point k-mesh for the density of states, spin-polarised): 3.1 min on 16 vCPUs (AMD EPYC)."]}}